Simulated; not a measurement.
{"formula": "Hf2O(PO4)2", "space_group": "Cmce", "property": "electronic permittivity and Born charges", "method": {"name": "HSE06 perturbation theory, with the ions held, on the structure from r²SCAN", "program": "dft", "known_error": "In our tests of HSE06 on 19 crystals without moments, the electronic permittivity was typically 2% from the measured one, and at worst 35% too low."}, "notes": ["The indices and the reflectance, at normal incidence, hold well below the gap and above the vibrations, and the polarisability is by Clausius and Mossotti's relation. A single permittivity is a mean over directions, and the single index and the reflectance follow from the mean electronic permittivity. The principal indices are listed lowest first, and the birefringence is their spread.", "Tensors have x along a and y in the plane of a and b, and a Born tensor is that of the atom at its site's listed position, with a row for each direction of the field. An element's sites are numbered in the structure's order.", "The structure's stability wasn't tested in HSE06.", "The values leave out spin–orbit coupling.", "The remaining notes are on the crystal's structure and ground state.", "The gap in r²SCAN is typically 20 to 30% too narrow, by our tests."], "values": {"electronic_permittivity": 3.02, "refractive_index": 1.74, "principal_refractive_indices": [1.678, 1.746, 1.789], "birefringence": 0.11, "reflectance_below_the_gap": 0.073, "electronic_polarisability_Å3_per_formula_unit": 16.3, "electronic_permittivity_tensor": [[2.82, 0, 0], [0, 3.2, 0], [0, 0, 3.05]], "born_charges_e": [{"site": "Hf", "mean": 5.39, "tensor": [[4.9, 0, 0], [0, 6.11, 0.25], [0, 0.26, 5.16]]}, {"site": "P", "mean": 4.11, "tensor": [[3.43, 0, 0], [0, 4.18, -0.02], [0, -0.07, 4.71]]}, {"site": "O1", "mean": -2.56, "tensor": [[-1.19, 0, 0], [0, -4.85, -1.54], [0, -1.57, -1.64]]}, {"site": "O2", "mean": -2.03, "tensor": [[-1.02, 0, 0], [0, -3.66, 0.71], [0, 0.66, -1.42]]}, {"site": "O3", "mean": -2.08, "tensor": [[-1.05, 0, 0], [0, -1.19, 0.59], [0, 0.68, -4.01]]}, {"site": "O4", "mean": -2.05, "tensor": [[-2.83, -0.39, -0.36], [-0.24, -1.51, -0.57], [-0.21, -0.5, -1.81]]}]}, "structure": {"cell": {"a": 6.61, "b": 8.661, "c": 11.864}, "sites": [["Hf", "8f", 0, 0.2059, 0.0621], ["P", "8f", 0, 0.1066, 0.3527], ["O", "4a", 0, 0, 0], ["O", "8f", 0, 0.0639, 0.6229], ["O", "8f", 0, 0.1383, 0.228], ["O", "16g", 0.1761, 0.1913, 0.415]], "relaxed_in": "r²SCAN", "starting_structure": "a calculated one from the Materials Cloud three-dimensional crystals database, as copied in the data set Massive Atomic Diversity"}, "ground_state": {"method": "r²SCAN", "program": "dft", "energy_above_hull_meV_per_atom": 5, "magnetic_order": "none"}, "notes_on_the_results": {"notes": ["The remaining notes are on the crystal's structure and ground state.", "The crystal lies 5 meV per atom above another structure of this formula, one from the Materials Project in space group C2/m."]}, "run_times": {"this_property": ["HSE06 single point (26 atoms, 8 k-points): 23 s on 16 vCPUs (AMD EPYC).", "HSE06 DFPT permittivity and Born charges with their ground state (26 atoms, 8 k-points): 6.9 min on 16 vCPUs (AMD EPYC).", "Together these used 1.9 vCPU-hours."]}}